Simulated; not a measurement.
{"series": "surface segregation, as the face changes (dopant: Se; crystal: Ge; cover: none)", "what_changes": "the face", "about": "These values are gathered from the members' own records, and the series may have further members that aren't given here. A pair of members is compared in the methods that have both. The methods disagree on it if two put it in opposite orders, each by more than any stated margin, and it's otherwise too close to tell if one is within that margin. Signs are counted likewise. A percentage is null where the mean size is within the margin. Agreement between methods doesn't show that they're right.", "quantities": [{"quantity": "the segregation energy from a deep layer to the lowest site in the outermost layer of the atoms that it replaces, with any cover left in place, in eV", "methods_and_checks": ["Plane-wave PAW DFT on slabs in the DFT code, with no zero-point terms. The structures were relaxed with r²SCAN+rVV10, and any other method is a single point on those. This sort of step missed our check against measurements. Against 6 measured segregation enthalpies on Si(001) and Ge(001), r²SCAN+rVV10 was off by 0.29 eV on average (53% of their mean size), and too low in 4. On the same structures the error was 0.30 eV (53%) in HSE06-D3(BJ), 0.26 eV (47%) in rev-vdW-DF2, 0.28 eV (51%) in RPBE. Of 9 differences over 0.3 eV between those cases, r²SCAN+rVV10 had the right sign in 8, and was off by 0.39 eV (72%) on average. The references are all one laboratory's, from growth that may not have reached equilibrium, and no compound was checked. RPBE has no dispersion term, so can put a state that dispersion binds, as it does a large adsorbed molecule, far too high. The methods' agreement is therefore also counted without it. "], "members": [{"member": "(001)-2×1, in a cell of four dimers", "note": "Its own record lists a doubt. On a finer k-mesh, r²SCAN+rVV10 gives -3.0 eV.", "r²SCAN+rVV10": -2.94, "HSE06-D3(BJ)": -3.14, "rev-vdW-DF2": -2.5, "RPBE": -2.6}, {"member": "(111)-2×2 with adatoms", "note": "Its own record lists a doubt.", "r²SCAN+rVV10": -1.94, "HSE06-D3(BJ)": -2.06, "rev-vdW-DF2": -1.61, "RPBE": -1.68}], "agreement": {"margin": 0.03, "all methods but RPBE": {"on_each_member's_sign": {"agree": 2, "disagree": 0}, "on_each_pair's_order": {"agree": 1, "disagree": 0}}, "all methods": {"on_each_member's_sign": {"agree": 2, "disagree": 0}, "on_each_pair's_order": {"agree": 1, "disagree": 0}}, "HSE06-D3(BJ) against r²SCAN+rVV10": {"on_each_member's_sign": {"agree": 2, "disagree": 0}, "on_each_pair's_order": {"agree": 1, "disagree": 0}, "mean_difference": -0.16, "mean_absolute_difference_as_percent_of_the_mean_size": 6.6, "mean_absolute_difference_in_changes_between_members_as_percent_of_their_mean_size": 8.0}, "rev-vdW-DF2 against r²SCAN+rVV10": {"on_each_member's_sign": {"agree": 2, "disagree": 0}, "on_each_pair's_order": {"agree": 1, "disagree": 0}, "mean_difference": 0.385, "mean_absolute_difference_as_percent_of_the_mean_size": 15.8, "mean_absolute_difference_in_changes_between_members_as_percent_of_their_mean_size": 11.0}, "RPBE against r²SCAN+rVV10": {"on_each_member's_sign": {"agree": 2, "disagree": 0}, "on_each_pair's_order": {"agree": 1, "disagree": 0}, "mean_difference": 0.3, "mean_absolute_difference_as_percent_of_the_mean_size": 12.3, "mean_absolute_difference_in_changes_between_members_as_percent_of_their_mean_size": 8.0}}}, {"quantity": "the segregation energy from a deep layer to the lowest site in the second outermost layer of the atoms that it replaces, with any cover left in place, in eV", "methods_and_checks": ["Plane-wave PAW DFT on slabs in the DFT code, with no zero-point terms. The structures were relaxed with r²SCAN+rVV10, and any other method is a single point on those. This sort of step missed our check against measurements. Against 6 measured segregation enthalpies on Si(001) and Ge(001), r²SCAN+rVV10 was off by 0.29 eV on average (53% of their mean size), and too low in 4. On the same structures the error was 0.30 eV (53%) in HSE06-D3(BJ), 0.26 eV (47%) in rev-vdW-DF2, 0.28 eV (51%) in RPBE. Of 9 differences over 0.3 eV between those cases, r²SCAN+rVV10 had the right sign in 8, and was off by 0.39 eV (72%) on average. The references are all one laboratory's, from growth that may not have reached equilibrium, and no compound was checked. RPBE has no dispersion term, so can put a state that dispersion binds, as it does a large adsorbed molecule, far too high. The methods' agreement is therefore also counted without it. "], "members": [{"member": "(001)-2×1, in a cell of four dimers", "note": "Its own record lists a doubt. On a finer k-mesh, r²SCAN+rVV10 gives -1.46 eV.", "r²SCAN+rVV10": -1.41, "HSE06-D3(BJ)": -1.57, "rev-vdW-DF2": -1.05, "RPBE": -1.13}, {"member": "(111)-2×2 with adatoms", "note": "Its own record lists a doubt.", "r²SCAN+rVV10": -2.05, "HSE06-D3(BJ)": -2.14, "rev-vdW-DF2": -1.74, "RPBE": -1.86}], "agreement": {"margin": 0.03, "all methods but RPBE": {"on_each_member's_sign": {"agree": 2, "disagree": 0}, "on_each_pair's_order": {"agree": 1, "disagree": 0}}, "all methods": {"on_each_member's_sign": {"agree": 2, "disagree": 0}, "on_each_pair's_order": {"agree": 1, "disagree": 0}}, "HSE06-D3(BJ) against r²SCAN+rVV10": {"on_each_member's_sign": {"agree": 2, "disagree": 0}, "on_each_pair's_order": {"agree": 1, "disagree": 0}, "mean_difference": -0.125, "mean_absolute_difference_as_percent_of_the_mean_size": 7.2, "mean_absolute_difference_in_changes_between_members_as_percent_of_their_mean_size": 10.9}, "rev-vdW-DF2 against r²SCAN+rVV10": {"on_each_member's_sign": {"agree": 2, "disagree": 0}, "on_each_pair's_order": {"agree": 1, "disagree": 0}, "mean_difference": 0.335, "mean_absolute_difference_as_percent_of_the_mean_size": 19.4, "mean_absolute_difference_in_changes_between_members_as_percent_of_their_mean_size": 7.8}, "RPBE against r²SCAN+rVV10": {"on_each_member's_sign": {"agree": 2, "disagree": 0}, "on_each_pair's_order": {"agree": 1, "disagree": 0}, "mean_difference": 0.235, "mean_absolute_difference_as_percent_of_the_mean_size": 13.6, "mean_absolute_difference_in_changes_between_members_as_percent_of_their_mean_size": 14.1}}}]}